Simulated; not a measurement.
{"formula": "Ca3Ga3SbSi2O14", "space_group": "P321", "property": "surface energy and band edges", "of": {"face": "(0 1 -1 1)", "terminations": ["Ga, with CaO at 0.28 Å beneath it as cut", "CaO, with O at 0.24 Å beneath it as cut"]}, "method": {"name": "r²SCAN on a slab", "program": "dft"}, "notes": ["The cut breaks 11.5 Ca–O (2.38 to 2.88 Å) and 5.7 Ga–O (1.83 to 1.86 Å) bonds per nm², for the two new faces together.", "The slab's two sides differ, so its energy and stress are their means, and any pair of numbers is in the order of the terminations.", "The slab is bare and stoichiometric. A learned potential (PET-OMat) chose its cut.", "The values leave out spin–orbit coupling.", "The remaining notes are on the crystal's structure and ground state.", "The gap in r²SCAN is typically 20 to 30% too narrow, by our tests."], "caution": "Some of these results are doubtful; see the notes after them.", "values": {"mean_surface_energy_J_per_m2": null, "ionisation_energy_eV": null, "electron_affinity_eV": null}, "structure": {"cell": {"a": 8.099, "c": 4.994}, "sites": [["Ca", "3e", 0.4265, 0, 0], ["Ga", "3f", 0.7467, 0, 0.5], ["Sb", "1a", 0, 0, 0], ["Si", "2d", "1/3", "2/3", 0.4512], ["O", "2d", "1/3", "2/3", 0.7712], ["O", "6g", 0.0857, 0.2256, 0.7661], ["O", "6g", 0.156, 0.68, 0.3128]], "relaxed_in": "r²SCAN", "starting_structure": "a calculated one from the Materials Cloud three-dimensional crystals database, as copied in the data set Massive Atomic Diversity", "slab": {"atoms": 115, "thickness_A": 20.3, "surface_cell": {"a": 8.1, "b": 9.51, "gamma": 115.2}}}, "ground_state": {"method": "r²SCAN", "program": "dft", "energy_above_hull_meV_per_atom": 0, "magnetic_order": "none"}, "notes_on_the_results": {"notes": ["As cut, the slab has an electric field inside, from a polar cut or from charge that passes between its sides, and it wasn't relaxed. Another termination of this face needn't have one. Such a field tilts a slab's levels, and makes its energy depend on its thickness. So its figures are unreliable, and none is given as a value."], "on_the_method": {"known_error": "None applies, since it gives no value."}}, "run_times": {"this_property": ["The learned potential PET-OMat, first guess at the structure, which DFT may not use (23 atoms): 9 s on 4 vCPUs (Intel Xeon).", "The learned potential PET-OMat, screening and relaxations of candidate slabs, 5 runs (at most 128 atoms): from 94 s (1 face) to 7.8 min (12 faces) on 16 vCPUs, summing to 16 min.", "r²SCAN relaxation in a fixed cell, 6 runs (cell with vacuum): from 38 s (46 atoms, 8 k-points, 7 steps) to 7.0 min (115 atoms, 24 k-points, 7 steps) on 16 vCPUs, summing to 14 min.", "r²SCAN single point, 22 runs: from 31 s (46 atoms, 15 k-points, cell with vacuum) to 8.5 min (138 atoms, 36 k-points, cell with vacuum) on 16 vCPUs (AMD EPYC), summing to 76 min.", "r²SCAN single point, 7 runs: from 21 s (23 atoms, 60 k-points) to 76 s (23 atoms, 108 k-points) on 4 vCPUs (AMD EPYC), summing to 5.1 min.", "r²SCAN single point with band energies, 2 runs (bands at 22 k-points, cell with vacuum): 1.7 min (69 atoms, 15 k-points) and 12 min (115 atoms, 44 k-points) on 16 vCPUs (AMD EPYC).", "r²SCAN single point with band energies, 2 runs (23 atoms, 36 k-points, bands at 1 k-point): 17 to 19 s each on 4 vCPUs (AMD EPYC).", "HSE06 single point with band energies (23 atoms, 36 k-points, bands at 2 k-points): 45 s on 16 vCPUs (AMD EPYC).", "HSE06 single point (46 atoms, 6 k-points, cell with vacuum): 10 min on 16 vCPUs (AMD EPYC).", "HSE06 single point (69 atoms, 10 k-points, cell with vacuum): 5.9 min on 16 vCPUs (AMD EPYC).", "Together these used 37 vCPU-hours.", "These runs were for 7 cuts of its faces together."]}}